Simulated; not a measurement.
{"formula": "Mg5SeS4", "space_group": "I4/mmm", "property": "lattice thermal conductivity", "of": {"temperature_K": 600}, "method": {"name": "the phonons' Boltzmann equation with three-phonon, four-phonon and isotope scattering, and wave-like tunnelling between branches, on forces from r²SCAN", "program": "The DFT code, phono3py 4.13 and FourPhonon 1.3, with our own scripts for the force constants", "known_error": "In our test of r²SCAN near 300 K on 7 crystals with such strongly damped phonons, it was typically a factor of 1.4 from the measured value, and mostly too low."}, "notes": ["Se and S are ordered here on sites with like surroundings, over which a real sample may mix them at random. The conductivity is the ordered model's. Scattering by disorder is left out, so the disordered alloy's may be several times lower, above all where it mixes unlike masses.", "The conductivity is a mean over directions, for the perfect lattice as it is at 0 K, whether or not that survives to this temperature.", "The force constants were fitted to the forces in 82 randomly displaced supercells, with Born charges found by perturbation theory with r²SCAN.", "The strongest bonds set the cubic forces' share, which says little of a loosely held atom.", "The carriers' medians are weighted by the heat that each mode carries, and that of the free path needn't be the product of the other two. These medians follow whichever modes still carry the heat, so more scattering can raise them.", "Branches are counted from the lowest at each wavevector.", "The phonons' mesh has 1,014 wavevectors, and a listed mode's share of the heat is that of all its equivalent wavevectors together. The modes nearest Γ also stand for the longer waves that the mesh misses, so their shares, and those of the lowest frequencies, depend on the mesh. The four-phonon rates are sampled at random, so the lifetime and share of a mode that is scattered mostly that way can be far off.", "Tunnelling between branches is in the conductivity, and is left out of the shares of the heat and of the medians.", "The grains' walls are taken to scatter every phonon. The values by axis within one grain have the bulk crystal's tunnelling.", "An element's sites are numbered in the order in which the structure lists them.", "Wavevectors q are in the reciprocal axes of the conventional cell.", "The remaining notes are on the crystal's structure and ground state.", "The gap in r²SCAN is typically 20 to 30% too narrow, by our tests."], "caution": "Some of these results are doubtful; see the notes after them.", "values": {"conductivity_W_per_m_K": 3.7, "conductivity_by_axis_W_per_m_K": {"a": 4.0, "b": 4.0, "c": 3.0}, "isotopically_pure_conductivity_W_per_m_K": 3.7, "conductivity_in_100_nm_grains_W_per_m_K": 2.6, "conductivity_by_axis_within_one_100_nm_grain_W_per_m_K": {"a": 3.0, "b": 3.0, "c": 1.7}, "frequency_below_which_heat_is_carried_in_100_nm_grains_cm-1": {"50%": 109, "90%": 234}, "percent_of_heat_by_the_lowest_three_branches_in_100_nm_grains": 49, "lattice_thermal_diffusivity_mm2_per_s": 1.6, "isochoric_heat_capacity_MJ_per_m3_K": 2.22, "heat_carriers": {"median_free_path_nm": 19, "median_speed_km_per_s": 3.8, "median_lifetime_ps": 5.7, "percent_of_heat_capacity_that_carries_half_the_heat": 0.49}, "frequency_below_which_heat_is_carried_cm-1": {"50%": 65, "90%": 201}, "percent_of_heat_by_frequency_cm-1": {"0 to 50": 37, "50 to 100": 26, "100 to 150": 16, "150 to 200": 11, "200 to 250": 5, "250 to 300": 2, "over 300": 3}, "percent_of_heat_by_branch": {"1": 20, "2": 32, "3": 13, "4": 5, "5": 4, "6": 2, "7 to 30": 23}, "modes_that_carry_the_most_heat": [{"branch": 2, "at": "q = (1/13, 0, 0)", "equivalent_wavevectors": 4, "frequency_cm-1": 30, "speed_km_per_s": 4.2, "lifetime_ps": 63, "percent_of_heat": 7.2}, {"branch": 3, "at": "q = (1/13, 0, 1/3)", "equivalent_wavevectors": 8, "frequency_cm-1": 57, "speed_km_per_s": 6.8, "lifetime_ps": 12, "percent_of_heat": 5.7}, {"branch": 1, "at": "q = (0, 0, 1/3)", "equivalent_wavevectors": 2, "frequency_cm-1": 18, "speed_km_per_s": 4.2, "lifetime_ps": 190, "percent_of_heat": 5.5}, {"branch": 2, "at": "q = (0, 0, 1/3)", "equivalent_wavevectors": 2, "frequency_cm-1": 18, "speed_km_per_s": 4.2, "lifetime_ps": 190, "percent_of_heat": 5.5}, {"branch": 2, "at": "q = (1/13, 1/13, 1/3)", "equivalent_wavevectors": 8, "frequency_cm-1": 44, "speed_km_per_s": 3.9, "lifetime_ps": 31, "percent_of_heat": 4.1}, {"branch": 1, "at": "q = (1/13, 1/13, 0)", "equivalent_wavevectors": 4, "frequency_cm-1": 40, "speed_km_per_s": 3.8, "lifetime_ps": 41, "percent_of_heat": 2.9}, {"branch": 2, "at": "q = (1/13, 1/13, 0)", "equivalent_wavevectors": 4, "frequency_cm-1": 41, "speed_km_per_s": 4.0, "lifetime_ps": 37, "percent_of_heat": 2.9}, {"branch": 3, "at": "q = (1/13, 0, 0)", "equivalent_wavevectors": 4, "frequency_cm-1": 48, "speed_km_per_s": 6.8, "lifetime_ps": 9.6, "percent_of_heat": 2.8}], "heat_capacity_weighted_anharmonic_linewidth_percent_of_frequency": 5.9, "that_linewidth_without_four_phonon_scattering_percent": 3.0, "cubic_forces_at_classical_thermal_displacements_percent_of_harmonic": 26, "four_phonon_percent_of_heat_carrying_phonons_scattering": 20, "tunnelling_percent_of_conductivity": 15}, "structure": {"cell": {"a": 3.722, "c": 26.274}, "sites": [["Mg", "2a", 0, 0, 0], ["Mg", "4e", 0, 0, 0.2003], ["Mg", "4e", 0, 0, 0.3964], ["Se", "2b", 0, 0, 0.5], ["S", "4e", 0, 0, 0.1018], ["S", "4e", 0, 0, 0.2989]], "relaxed_in": "r²SCAN", "starting_structure": "a calculated one from the Alexandria database"}, "ground_state": {"method": "r²SCAN", "program": "dft", "energy_above_hull_meV_per_atom": 13, "magnetic_order": "none"}, "notes_on_the_results": {"notes": ["The conductivity would be 35% higher without four-phonon scattering, and 1% higher in the relaxation-time approximation.", "Our own correction for the longest sound waves, which phono3py's mesh samples poorly, gives 10% of the conductivity.", "Tunnelling isn't calculated again for the mean values without four-phonon scattering, with one isotope of each element and in grains, but is held at 0.56 W/(m K).", "By the fitted force constants, the lowest optical mode at Γ is 83 cm⁻¹, moving the atoms mostly perpendicular to c, with 47% of its kinetic energy on Se, 33% on Mg (18% on Mg2 and 14% on Mg1) and 20% on S (19% on S2); and the lowest mode of the waves that double the cell, at the zone-boundary point q = (0, 0, 1), is 49 cm⁻¹, moving the atoms mostly perpendicular to c, with 50% of its kinetic energy on Se, 30% on Mg (15% on Mg1 and 13% on Mg3) and 19% on S (17% on S1).", "At 600 K its phonons are strongly damped. Heat then also shifts their frequencies, which is left out, and can change the value by a third or more.", "A separate calculation of its harmonic spectrum, by frozen waves, found no imaginary mode at its own wavevectors."]}, "run_times": {"this_property": ["Drawing of randomly displaced supercells: 1 s on 4 vCPUs (AMD EPYC).", "r²SCAN single point, 80 runs: from 7 s (30 atoms, 30 k-points) to 20 s (50 atoms, 16 k-points) on 16 vCPUs (AMD EPYC), summing to 17 min.", "r²SCAN single point, 6 runs (30 atoms, 16 k-points): 17 to 20 s each on 4 vCPUs (AMD EPYC), summing to 1.8 min.", "r²SCAN DFPT permittivity and Born charges with their ground state (10 atoms, 49 k-points, further k-points of its own for the field's response): 30 s on 4 vCPUs (AMD EPYC).", "phono3py and FourPhonon, phonon Boltzmann transport with three-phonon scattering and randomly sampled four-phonon processes, after a fit of force constants to given forces (10 atoms, 1,014 three-phonon q-points): 4.0 min on 16 vCPUs (Intel Xeon).", "Together these used 5.6 vCPU-hours."]}}